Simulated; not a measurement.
{"formula": "K2Zn(NH2)4", "space_group": "P-1", "property": "electronic permittivity and Born charges", "method": {"name": "HSE06 perturbation theory, with the ions held, on the structure from r²SCAN", "program": "dft", "known_error": "In our tests of HSE06 on 19 crystals without moments, the electronic permittivity was typically 2% from the measured one, and at worst 35% too low, but no tested crystal was molecular or hydrogen-bonded."}, "notes": ["The indices and the reflectance, at normal incidence, hold well below the gap and above the vibrations, and the polarisability is by Clausius and Mossotti's relation. A single permittivity is a mean over directions, and the single index and the reflectance follow from the mean electronic permittivity. The principal indices are listed lowest first, and the birefringence is their spread.", "Tensors have x along a and y in the plane of a and b, and a Born tensor is that of the atom at its site's listed position, with a row for each direction of the field. An element's sites are numbered in the structure's order.", "The structure's stability wasn't tested in HSE06.", "The remaining notes are on the crystal's structure and ground state.", "The gap in r²SCAN is typically 20 to 30% too narrow, by our tests."], "values": {"electronic_permittivity": 2.53, "refractive_index": 1.59, "principal_refractive_indices": [1.561, 1.583, 1.632], "birefringence": 0.071, "reflectance_below_the_gap": 0.052, "electronic_polarisability_Å3_per_formula_unit": 13.6, "electronic_permittivity_tensor": [[2.46, 0.01, 0.03], [0.01, 2.66, -0.02], [0.03, -0.02, 2.49]], "born_charges_e": [{"site": "K1", "mean": 1.14, "tensor": [[1.11, 0.06, 0.02], [0.07, 1.23, 0.01], [0.01, 0.02, 1.08]]}, {"site": "K2", "mean": 1.14, "tensor": [[1.11, -0.07, -0.01], [-0.06, 1.17, -0.08], [0, -0.1, 1.13]]}, {"site": "Zn", "mean": 1.66, "tensor": [[1.66, -0.05, 0.03], [-0.06, 1.59, -0.02], [0.03, -0.02, 1.74]]}, {"site": "N1", "mean": -1.19, "tensor": [[-1.02, 0.21, 0.12], [0.22, -1.45, -0.3], [0.11, -0.31, -1.09]]}, {"site": "N2", "mean": -1.19, "tensor": [[-1.12, 0.13, -0.29], [0.1, -1.02, 0.13], [-0.28, 0.15, -1.43]]}, {"site": "N3", "mean": -1.18, "tensor": [[-0.87, -0.01, 0.01], [-0.01, -1.8, 0.17], [0.03, 0.19, -0.87]]}, {"site": "N4", "mean": -1.19, "tensor": [[-1.35, -0.39, 0.12], [-0.39, -1.27, 0.09], [0.14, 0.07, -0.97]]}, {"site": "H1", "mean": 0.1, "tensor": [[-0.04, -0.13, 0.08], [-0.1, 0.2, 0.03], [0.06, 0.04, 0.13]]}, {"site": "H2", "mean": 0.11, "tensor": [[0, -0.16, 0.06], [-0.12, 0.15, 0.02], [0.05, 0.03, 0.17]]}, {"site": "H3", "mean": 0.1, "tensor": [[0.16, 0.06, -0.12], [0.03, 0.23, 0.1], [-0.08, 0.12, -0.09]]}, {"site": "H4", "mean": 0.12, "tensor": [[0.18, 0.04, 0.03], [0.02, 0.07, -0.14], [0.02, -0.15, 0.11]]}, {"site": "H5", "mean": 0.11, "tensor": [[0.07, 0.13, -0.14], [0.12, 0.2, 0.08], [-0.17, 0.12, 0.06]]}, {"site": "H6", "mean": 0.08, "tensor": [[-0.2, 0.02, -0.1], [0.05, 0.26, 0.02], [-0.08, 0.01, 0.17]]}, {"site": "H7", "mean": 0.09, "tensor": [[0.19, 0.03, 0.1], [0.02, 0.27, -0.01], [0.05, -0.03, -0.21]]}, {"site": "H8", "mean": 0.11, "tensor": [[0.11, 0.13, 0.09], [0.12, 0.16, -0.11], [0.11, -0.13, 0.05]]}]}, "structure": {"cell": {"a": 6.688, "b": 7.427, "c": 7.888, "alpha": 72.67, "beta": 84.77, "gamma": 63.98}, "sites": [["K", "2i", 0.2036, 0.0639, 0.3203], ["K", "2i", 0.2499, 0.0026, 0.8654], ["Zn", "2i", 0.2845, 0.6003, 0.2306], ["N", "2i", 0.0744, 0.7262, 0.415], ["N", "2i", 0.0986, 0.694, 0.0024], ["N", "2i", 0.4601, 0.2812, 0.3323], ["N", "2i", 0.5039, 0.7343, 0.1812], ["H", "2i", 0.0311, 0.344, 0.5549], ["H", "2i", -0.0027, 0.6196, 0.0349], ["H", "2i", 0.1784, 0.6537, 0.5262], ["H", "2i", 0.2086, 0.6141, 0.9226], ["H", "2i", 0.3886, 0.3484, 0.7098], ["H", "2i", 0.3843, 0.7308, 0.6517], ["H", "2i", 0.4115, 0.2531, 0.4604], ["H", "2i", 0.3995, 0.317, 0.9179]], "relaxed_in": "r²SCAN", "starting_structure": "a calculated one from the Materials Project"}, "ground_state": {"method": "r²SCAN", "program": "dft", "energy_above_hull_meV_per_atom": 0, "magnetic_order": "none"}, "run_times": {"this_property": ["HSE06 single point (30 atoms, 18 k-points): 13 s on 16 vCPUs (AMD EPYC).", "HSE06 DFPT permittivity and Born charges with their ground state (30 atoms, 18 k-points, further k-points of its own for the field's response): 47 s on 32 vCPUs (AMD EPYC).", "Together these used 29 vCPU-minutes."]}}